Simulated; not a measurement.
{"formula": "C8H9N5O2S", "space_group": "P-1", "property": "refractive index and optical absorption", "method": {"name": "r²SCAN+rVV10 by independent particles, moved to HSE06's gap, without excitons, local fields, phonons or spin–orbit coupling", "program": "dft", "known_error": "In our tests on three crystals of molecules or rare-gas atoms the refractive index was 6 to 9% too high, partly because their relaxed cells are denser than the measured ones."}, "notes": ["Local fields, which are strong in a molecule or a molecular ion, would lower the index most along its bonds, and can halve the birefringence, though they hardly changed a carbonate's.", "The onsets rest on HSE06's gap, which is too narrow in such crystals, and leave out excitons, which lower a real edge and so take back much of that error, or reverse it. In our two tests, that gap lay 0.3 and 0.4 eV above the measured edge of absorption.", "Coordinates of k are in the reciprocal axes of the conventional cell.", "The remaining notes are on the crystal's structure and ground state.", "In a crystal of molecules, the gap in r²SCAN+rVV10 was typically 35 to 45% narrower than by G₀W₀ in our tests."], "values": {"refractive_index_at_long_wavelengths": 1.78, "electronic_permittivity": 3.16, "refractive_index_at_589_nm": 1.82, "refractive_index_at_589_nm_by_polarisation": {"at 31° from b": 1.64, "at 36° from c": 1.8, "at 26° from a": 2.01}, "birefringence_at_long_wavelengths": 0.329, "birefringence_at_589_nm": 0.363, "abbe_number": 25, "onset_of_direct_absorption_at_1_per_μm_eV": 4.69, "onset_above_band_gap_eV": 0.01, "onset_of_direct_absorption_at_10_per_μm_eV": 4.8, "direct_absorption_at_589_nm_per_μm": 0, "efficiency_of_an_ideal_solar_cell_0.5_μm_thick_by_direct_absorption_percent": 0.0}, "structure": {"cell": {"a": 6.605, "b": 7.157, "c": 11.266, "alpha": 91.87, "beta": 94.04, "gamma": 110.75}, "sites": [["C", "2i", 0.0609, 0.2784, 0.4603], ["C", "2i", 0.0397, 0.8093, 0.7488], ["C", "2i", 0.0804, 0.738, 0.6394], ["C", "2i", 0.1421, 0.1383, 0.2416], ["C", "2i", 0.2446, 0.2251, 0.453], ["C", "2i", 0.2826, 0.1559, 0.3428], ["C", "2i", 0.3949, 0.2435, 0.5622], ["C", "2i", 0.4343, 0.217, 0.8751], ["H", "2i", 0.0291, 0.3325, 0.5454], ["H", "2i", 0.177, 0.0859, 0.1569], ["H", "2i", 0.1516, 0.1797, 0.9512], ["H", "2i", 0.2202, 0.6932, 0.6341], ["H", "2i", 0.3056, 0.4239, 0.9206], ["H", "2i", 0.311, 0.141, 0.6277], ["H", "2i", 0.4509, 0.3947, 0.605], ["H", "2i", 0.4235, 0.1139, 0.3341], ["H", "2i", 0.463, 0.7916, 0.4584], ["O", "2i", 0.1229, 0.8609, 0.9792], ["O", "2i", 0.3057, 0.674, 0.8665], ["N", "2i", 0.1055, 0.6849, 0.2462], ["N", "2i", 0.2444, 0.6676, 0.2007], ["N", "2i", 0.2863, 0.2766, 0.9194], ["N", "2i", 0.3831, 0.6215, 0.1514], ["N", "2i", 0.4332, 0.0348, 0.8529], ["S", "2i", 0.2279, 0.8384, 0.8735]], "relaxed_in": "r²SCAN+rVV10", "starting_structure": "a measured one from the Crystallography Open Database"}, "ground_state": {"method": "r²SCAN+rVV10", "program": "dft", "energy_above_hull_meV_per_atom": 288, "magnetic_order": "none"}, "notes_on_the_results": {"notes": ["Every transition is moved up by 0.89 eV, which makes the least direct gap 4.69 eV, as in HSE06. That is also its band gap, to within 0.02 eV.", "The transition across r²SCAN+rVV10's least direct gap, at the zone-boundary point k = (0.5, 0, −0.5), is weak: its Kane energy 2|p|²/m is 0.61 eV, as a mean over polarisations. The first transition at that point whose mean Kane energy is 1 eV or more lies 1.36 eV higher.", "Some polarisation reaches 1 per μm at 4.69 eV, and at 4.97 eV all of them do, a spread of 0.28 eV. The first polarisation lies at 47° from c and the last at 45° from c, 86° apart.", "Up to 12 eV, the mean ε₂, smoothed by 0.1 eV, has peaks of 5.0 at 5.9 eV and 1.6 at 7.6 eV.", "The remaining notes are on the crystal's structure and ground state.", "Its volume ends 6% smaller than in the measured structure from which it began. The calculation leaves out thermal and zero-point expansion."]}, "run_times": {"this_property": ["HSE06 single point with band energies (50 atoms, 12 k-points, bands at 7 k-points): 55 s on 16 vCPUs (Intel Xeon).", "r²SCAN+rVV10 single point with independent-particle optics (50 atoms, 40 k-points, 20-point k-mesh for the optics, 205 bands, k·p interpolation between the k-points): 57 s on 16 vCPUs (Intel Xeon).", "r²SCAN+rVV10 single point with independent-particle optics (50 atoms, 40 k-points, 1 k-point for the optics, 76 empty bands): 55 s on 16 vCPUs (Intel Xeon).", "Together these used 45 vCPU-minutes."]}}